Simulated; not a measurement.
{"formula": "Ba6Mg7F26", "space_group": "Immm", "property": "Seebeck coefficient against doping and temperature", "of": {"carriers": "holes"}, "method": {"name": "Boltzmann equation at a constant relaxation time, on r²SCAN's bands with spin–orbit coupling", "program": "The DFT code and BoltzTraP2 26.3.1", "known_error": "In our only tests with gaps over 1 eV in r²SCAN, on three oxides and TiCoSb, whose gaps reach 2.2 eV, it fell short of all 14 measured coefficients, typically by a third. Our checks add no k-points between the lines that a note describes, so a value can occasionally be off by several times what they show, above all where many bands cross near an edge, as in a supercell."}, "notes": ["Each mass is that of one parabolic band with as many holes and the same conductivity or Seebeck coefficient.", "While one sign of carrier conducts, the coefficient depends on how the relaxation time changes with energy, and not on its length. The second set of values has scattering in proportion to the density of states, which in doped crystals missed measurements by more, nearly always falling short, and sometimes had the wrong sign.", "Doping only moves the Fermi level in the static crystal's bands, which is crude at 10²¹ per cm³. Phonon drag and polarons are left out, and whether the crystal can be so doped or so heated isn't calculated.", "The remaining notes are on the crystal's structure and ground state.", "The gap of a halide in r²SCAN is typically 25 to 35% too narrow, by our tests."], "caution": "Some of these results are doubtful; see the notes after them.", "structure": {"cell": {"a": 5.834, "b": 12.132, "c": 15.038}, "sites": [["Ba", "4i", 0, 0, 0.1468], ["Ba", "8l", 0, 0.2395, 0.351], ["Mg", "2b", 0, 0.5, 0.5], ["Mg", "4f", 0.2532, 0.5, 0], ["Mg", "4g", 0, 0.2323, 0], ["Mg", "4j", 0.5, 0, 0.2789], ["F", "4i", 0, 0, 0.4113], ["F", "4j", 0.5, 0, 0.1303], ["F", "4j", 0.5, 0, 0.4108], ["F", "8l", 0, 0.2193, 0.1274], ["F", "8n", 0.2507, 0.1123, 0], ["F", "8n", 0.2562, 0.3367, 0], ["F", "16o", 0.2322, 0.3865, 0.2421]], "relaxed_in": "r²SCAN", "starting_structure": "a calculated one from the Materials Project"}, "values": {"net_doping_per_cm3": [1e+18, 1e+19, 1e+20, 1e+21], "seebeck_coefficient_microvolt_per_K": {"300 K": [718, 520, 321, 118], "600 K": [771, 572, 374, 175], "900 K": [817, 619, 421, 225]}, "seebeck_coefficient_with_scattering_by_density_of_states_microvolt_per_K": {"300 K": [705, 507, 308, 110], "600 K": [769, 570, 372, 175], "900 K": [806, 607, 409, 211]}, "seebeck_coefficient_by_axis_microvolt_per_K": {"a": {"300 K": [730, 532, 334, 136], "600 K": [827, 629, 431, 242], "900 K": [885, 686, 488, 294]}, "b": {"300 K": [712, 513, 314, 108], "600 K": [748, 549, 350, 144], "900 K": [777, 578, 380, 178]}, "c": {"300 K": [835, 637, 440, 249], "600 K": [861, 663, 464, 261], "900 K": [897, 698, 500, 301]}}, "conductivity_over_relaxation_time_1e18_per_ohm_m_s": {"300 K": [0.0026, 0.026, 0.25, 2.0], "600 K": [0.0013, 0.013, 0.13, 1.1], "900 K": [0.00088, 0.0088, 0.087, 0.79]}, "conductivity_over_relaxation_time_by_axis_1e18_per_ohm_m_s": {"a": {"300 K": [0.0011, 0.011, 0.11, 0.88], "600 K": [0.00072, 0.0072, 0.072, 0.67], "900 K": [0.00065, 0.0065, 0.065, 0.64]}, "b": {"300 K": [0.0064, 0.064, 0.63, 4.9], "600 K": [0.003, 0.03, 0.29, 2.4], "900 K": [0.0017, 0.017, 0.17, 1.4]}, "c": {"300 K": [0.00026, 0.0026, 0.026, 0.28], "600 K": [0.00031, 0.0031, 0.031, 0.32], "900 K": [0.0003, 0.003, 0.03, 0.3]}}, "fermi_level_below_the_valence_band_top_eV": {"300 K": [-0.18, -0.12, -0.06, 0.01], "600 K": [-0.4, -0.28, -0.16, -0.03], "900 K": [-0.64, -0.46, -0.28, -0.09]}, "conductivity_mass_in_electron_masses": {"300 K": [11, 11, 11, 14], "600 K": [21, 21, 22, 25], "900 K": [32, 32, 32, 36]}, "seebeck_mass_in_electron_masses": {"300 K": [5.7, 5.7, 5.6, 4.4], "600 K": [4.3, 4.3, 4.2, 3.8], "900 K": [4.1, 4.1, 4.1, 4.0]}, "highest_power_factor_over_relaxation_time_1e10_W_per_m_K2_s": {"300 K": 3.8, "600 K": 3.5, "900 K": 4.0}, "doping_at_that_power_factor_per_cm3": {"300 K": 4e+20, "600 K": 8e+20, "900 K": 1e+21}, "seebeck_coefficient_at_that_power_factor_microvolt_per_K": {"300 K": 197, "600 K": 198, "900 K": 225}, "gap_of_these_bands_eV": 8.06}, "ground_state": {"method": "r²SCAN", "program": "dft", "energy_above_hull_meV_per_atom": 1, "magnetic_order": "none"}, "notes_on_the_results": {"notes": ["The holes are so heavy that they may hop rather than move in bands, which the calculation assumes.", "The bands have a gap of 8.06 eV, against a gap of 8.07 eV without spin–orbit coupling.", "Within 0.3 eV of their top, the valence bands have maxima at Γ (one valley), at the zone-boundary point k = (0.5, 0, 0.5) (one valley, 0.07 eV lower), at Γ (one valley, shared by 2 bands, 0.17 eV lower), at Γ (one valley, 0.27 eV lower) and further off at other points. Here k is in the reciprocal axes of the conventional cell. Valleys with a barrier of under 15 meV between them count as one. Where two bands cross, the interpolation can make the crossing look like a valley.", "The sums count the calculated bands' states within 1.2 eV of the band edges, with BoltzTraP2's limit on the Fermi function's argument (fd._FD_XMAX) set to 60. For the second set, our script finds the mean squared velocity at each energy in bins of 0.005 meV, on up to eight randomly shifted k-meshes.", "BoltzTraP2 interpolated the bands from 221 k-points that symmetry leaves distinct, and misses further points near the edges by about 1 meV. The crystal's lattice planes lie up to 9.4 Å apart, so each k-point near a band edge was put on a line of 12 across the zone, at right angles to those planes. As a check, the sums were repeated with lines of half as many, with other random shifts. That changes the given tables of Seebeck coefficients and conductivities by 3% or less, with a coefficient's size taken as at least 86 μV/K and at most 500.", "The values without an axis are for grains of all orientations side by side. It can conduct under 5% as well along c as it does at best, so the coefficient there is of little use.", "The highest power factor is sought among the dopings of 10¹⁷ to 10²¹ per cm³ that give the coefficient the carriers' own sign, and leave the Fermi level within 0.5 eV of the gap. At 900 K it is still rising at one of those limits."]}, "run_times": {"this_property": ["r²SCAN+SOC single point with band energies, 3 runs (39 atoms, 24 k-points): from 38 s (bands at 13 k-points) to 95 s (bands at 53 k-points) on 16 vCPUs, summing to 2.9 min.", "r²SCAN+SOC single point with band energies, 2 runs (39 atoms, 24 k-points): 4.5 min (bands at 86 k-points) and 11 min (bands at 87 k-points) on 16 vCPUs (Intel Xeon).", "BoltzTraP2, band interpolation and Boltzmann transport, 2 runs (39 atoms, 45 bands): 35 s (221 irreducible k-points) and 36 s (132 irreducible k-points) on 4 vCPUs (AMD EPYC).", "BoltzTraP2, band interpolation and search for valleys (39 atoms, 45 bands, 54 irreducible k-points): 3 s on 4 vCPUs (AMD EPYC).", "Together these used 5.0 vCPU-hours."]}}